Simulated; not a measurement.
{"material": "amorphous Ge₀.₇Hf₀.₃O₂ on monolayer MoTe₂", "family": "amorphous insulators on monolayer channels", "design": {"channel": "MoTe2", "host": "Ge", "guest": "Hf", "share": 0.3, "nitrogen": 0}, "what": "one cell of amorphous Ge₀.₇Hf₀.₃O₂", "formula": "Hf11Ge26O74", "method": "Quenched from the melt with the learned potential PET-MAD, which also gave the vibrations, and relaxed with its cell in r²SCAN (our DFT code). The gap with vibrations is from one snapshot, so its difference from the gap at rest is noisy. A gap is at Γ. It passes over one filled level for every 20 anions, and up to as many empty ones that are spread over fewer than ten atoms. The optical permittivity is from r²SCAN in VASP.", "check_against_measurements": {"summary": "This method failed its check, against 20 barriers for holes by photoemission on MoS₂ and WS₂ of one or more layers. A change of insulator was 1.31 eV off (root mean square), where 0.5 was allowed and predicting no change gives 1.28. The values were 1.0 eV off, and the worst, one each of TiO₂ and ZnO, 2.5 eV. Three changes of channel on silica were 0.95 eV off, against 0.57. Six conduction edges by internal photoemission were from 0.4 eV too low to 1.4 eV too high. These figures are from before hydrogen was tethered to the anions in the melt. The channel's gap, which the barrier for electrons subtracts, is unchecked, as are the density, the permittivity and the bonds.", "properties": {}}, "caveats": ["By our own rule, a cell is partly crystallised if its cations' strongest Bragg peak is over half a perfect crystal's. Glassy ones have 0.15 to 0.4 of it, and some lie between.", "The hybrid's gaps of these glasses can miss those of real films by about 2 eV either way. Silica's is 9.9 eV against a measured 8.9 (Afanas'ev and Stesmans, 2000)."], "quench_ps": 14.4, "partly_crystallised": false, "density_g_cm3": 4.593, "optical_permittivity_zz": 2.802, "gap_ev": {"r2scan": 3.847, "hse06": 5.005, "dielectric_dependent_pbe0": 6.867, "dielectric_dependent_pbe0_with_vibrations": 6.414}, "cations": {"Ge": {"anions_around": 4.0, "median_bond_angstrom": 1.745}, "Hf": {"anions_around": 5.727, "median_bond_angstrom": 2.059}}, "largest_force_left_ev_angstrom": 0.044, "structure_from_learned_potential": {"lattice_angstrom": [[12.119, 0.0, 0.0], [0.0, 12.119, 0.0], [0.0, 0.0, 12.119]], "sites_fractional": [["O", 0.3805, 0.7397, 0.2747], ["O", 0.925, 0.3353, 0.3078], ["O", 0.7703, 0.8964, 0.3145], ["O", 0.3181, 0.9044, 0.6549], ["Ge", 0.2925, 0.1862, 0.6715], ["Ge", 0.0838, 0.5486, 0.236], ["Ge", 0.1482, 0.5183, 0.8059], ["Ge", 0.4258, 0.6333, 0.527], ["O", 0.6729, 0.3873, 0.8852], ["O", 0.4876, 0.7116, 0.6331], ["O", 0.5372, 0.2112, 0.9462], ["Ge", 0.606, 0.7661, 0.0912], ["O", 0.2484, 0.0965, 0.2395], ["O", 0.2693, 0.8825, 0.097], ["O", 0.5212, 0.6264, 0.4166], ["Hf", 0.7847, 0.9017, 0.7882], ["Ge", 0.8181, 0.846, 0.439], ["O", 0.0892, 0.1881, 0.4088], ["O", 0.6896, 0.3483, 0.5041], ["Ge", 0.5068, 0.169, 0.8141], ["O", 0.0023, 0.3635, 0.5298], ["Ge", 0.1408, 0.3849, 0.0395], ["O", 0.8669, 0.5936, 0.9741], ["Ge", 0.9576, 0.4305, 0.6466], ["O", 0.2702, 0.3787, 0.097], ["O", 0.9629, 0.5787, 0.5931], ["Ge", 0.0413, 0.9061, 0.9093], ["O", 0.704, 0.2485, 0.2851], ["O", 0.3668, 0.1975, 0.7957], ["O", 0.2254, 0.5723, 0.2618], ["O", 0.6151, 0.7108, 0.226], ["O", 0.8071, 0.5459, 0.4128], ["O", 0.0851, 0.8135, 0.6024], ["Ge", 0.4972, 0.6476, 0.2744], ["O", 0.6285, 0.6533, 0.0017], ["O", 0.46, 0.4444, 0.9566], ["O", 0.6496, 0.5412, 0.5801], ["O", 0.6351, 0.1266, 0.4691], ["O", 0.7966, 0.0137, 0.9028], ["Ge", 0.5677, 0.351, 0.9772], ["Hf", 0.9848, 0.7298, 0.6968], ["Hf", 0.6062, 0.0685, 0.6154], ["O", 0.6965, 0.5885, 0.7833], ["O", 0.3179, 0.6623, 0.0137], ["O", 0.1699, 0.7946, 0.3328], ["O", 0.8401, 0.1927, 0.051], ["O", 0.3607, 0.942, 0.385], ["O", 0.3712, 0.1197, 0.5672], ["Hf", 0.9299, 0.3006, 0.1385], ["O", 0.8017, 0.4105, 0.1423], ["Hf", 0.361, 0.5126, 0.0611], ["Ge", 0.9354, 0.6934, 0.0567], ["O", 0.9633, 0.8839, 0.78], ["O", 0.1681, 0.899, 0.8442], ["O", 0.6828, 0.8872, 0.0936], ["O", 0.5798, 0.3499, 0.1198], ["O", 0.3958, 0.4955, 0.5474], ["Hf", 0.1637, 0.9478, 0.6872], ["Ge", 0.2646, 0.687, 0.3422], ["O", 0.4968, 0.4161, 0.7273], ["Hf", 0.0688, 0.8863, 0.4425], ["Ge", 0.7426, 0.6464, 0.9116], ["Ge", 0.3654, 0.4339, 0.6742], ["O", 0.0646, 0.4261, 0.1647], ["O", 0.2788, 0.5276, 0.7451], ["O", 0.8263, 0.406, 0.6916], ["Hf", 0.2597, 0.9346, 0.2527], ["O", 0.5181, 0.0263, 0.7769], ["O", 0.8897, 0.9788, 0.1292], ["O", 0.6, 0.2149, 0.7099], ["Ge", 0.3531, 0.801, 0.0109], ["Ge", 0.7241, 0.2272, 0.4251], ["O", 0.4515, 0.542, 0.1912], ["O", 0.709, 0.7809, 0.5028], ["Ge", 0.6816, 0.4826, 0.4489], ["O", 0.8245, 0.7524, 0.6823], ["O", 0.0749, 0.6413, 0.7947], ["O", 0.0256, 0.1728, 0.184], ["Ge", 0.3569, 0.9792, 0.5226], ["Ge", 0.6852, 0.3742, 0.2136], ["O", 0.1854, 0.9756, 0.5138], ["Ge", 0.9317, 0.5992, 0.4482], ["Ge", 0.969, 0.269, 0.4238], ["Ge", 0.1125, 0.1229, 0.2805], ["O", 0.0928, 0.9757, 0.3008], ["O", 0.9182, 0.9396, 0.4842], ["O", 0.0605, 0.4198, 0.7459], ["O", 0.1775, 0.4916, 0.9447], ["Ge", 0.8789, 0.0638, 0.0105], ["O", 0.8563, 0.1884, 0.4688], ["O", 0.1751, 0.1093, 0.6997], ["Hf", 0.4671, 0.8688, 0.7382], ["O", 0.4986, 0.9447, 0.5731], ["O", 0.0145, 0.0377, 0.9572], ["O", 0.7877, 0.7813, 0.9036], ["O", 0.6285, 0.4676, 0.3149], ["Ge", 0.8004, 0.8799, 0.1756], ["O", 0.0418, 0.5505, 0.3736], ["O", 0.0418, 0.6448, 0.1413], ["O", 0.9341, 0.7434, 0.429], ["O", 0.8459, 0.7436, 0.1578], ["Hf", 0.6629, 0.4181, 0.7277], ["O", 0.032, 0.3079, 0.9982], ["O", 0.3906, 0.8342, 0.8741], ["Hf", 0.6681, 0.7015, 0.6413], ["O", 0.0155, 0.7928, 0.9908], ["O", 0.4768, 0.822, 0.0815], ["O", 0.2968, 0.6841, 0.4831], ["O", 0.2779, 0.3246, 0.6365], ["O", 0.6266, 0.821, 0.7527], ["O", 0.7378, 0.9952, 0.6601]]}, "structure_after_r2scan": {"lattice_angstrom": [[12.409, 0.052, 0.009], [0.052, 12.417, -0.387], [0.009, -0.387, 11.828]], "sites_fractional": [["O", 0.3689, 0.7441, 0.2823], ["O", 0.9363, 0.3351, 0.3041], ["O", 0.7431, 0.8758, 0.3184], ["O", 0.3309, 0.9167, 0.6318], ["Ge", 0.3191, 0.1921, 0.6731], ["Ge", 0.0858, 0.5544, 0.2409], ["Ge", 0.1475, 0.5342, 0.8128], ["Ge", 0.41, 0.6376, 0.5362], ["O", 0.6844, 0.3868, 0.8773], ["O", 0.4876, 0.7183, 0.6332], ["O", 0.5632, 0.2121, 0.9479], ["Ge", 0.6009, 0.7456, 0.0996], ["O", 0.2376, 0.0822, 0.2289], ["O", 0.2719, 0.8704, 0.0915], ["O", 0.4837, 0.6027, 0.4122], ["Hf", 0.7805, 0.8922, 0.7991], ["Ge", 0.801, 0.8268, 0.4375], ["O", 0.09, 0.1893, 0.4004], ["O", 0.6847, 0.3453, 0.5135], ["Ge", 0.5266, 0.1693, 0.8129], ["O", 0.0158, 0.3671, 0.5301], ["Ge", 0.127, 0.4058, 0.0232], ["O", 0.8819, 0.6008, 0.9666], ["Ge", 0.9618, 0.4397, 0.6451], ["O", 0.2636, 0.3937, 0.0439], ["O", 0.9613, 0.5811, 0.5955], ["Ge", 0.0372, 0.9023, 0.9129], ["O", 0.7115, 0.2532, 0.2872], ["O", 0.396, 0.2162, 0.7959], ["O", 0.2207, 0.5824, 0.2742], ["O", 0.5952, 0.6998, 0.2374], ["O", 0.8175, 0.5102, 0.4245], ["O", 0.079, 0.8169, 0.5937], ["Ge", 0.4735, 0.643, 0.2721], ["O", 0.6464, 0.6328, 0.0146], ["O", 0.4774, 0.4359, 0.9446], ["O", 0.6436, 0.542, 0.578], ["O", 0.6599, 0.1202, 0.468], ["O", 0.7866, 0.0054, 0.9196], ["Ge", 0.5859, 0.3525, 0.9736], ["Hf", 0.9895, 0.7345, 0.6907], ["Hf", 0.6301, 0.0624, 0.6137], ["O", 0.7008, 0.5858, 0.7844], ["O", 0.3151, 0.6584, 0.9747], ["O", 0.1633, 0.8045, 0.3426], ["O", 0.8401, 0.1943, 0.0534], ["O", 0.3472, 0.9514, 0.3857], ["O", 0.3976, 0.1229, 0.5639], ["Hf", 0.9393, 0.2995, 0.1327], ["O", 0.8124, 0.4076, 0.1445], ["Hf", 0.3627, 0.5142, 0.0226], ["Ge", 0.9482, 0.6988, 0.0579], ["O", 0.9489, 0.8695, 0.7955], ["O", 0.1518, 0.9127, 0.8315], ["O", 0.6662, 0.8688, 0.1005], ["O", 0.5931, 0.3586, 0.1192], ["O", 0.3557, 0.5232, 0.5861], ["Hf", 0.1788, 0.9594, 0.6759], ["Ge", 0.2556, 0.6998, 0.3549], ["O", 0.5081, 0.4191, 0.7131], ["Hf", 0.0448, 0.8961, 0.4431], ["Ge", 0.7522, 0.642, 0.9168], ["Ge", 0.3708, 0.434, 0.6925], ["O", 0.073, 0.4314, 0.165], ["O", 0.2864, 0.4922, 0.8059], ["O", 0.8324, 0.4147, 0.6846], ["Hf", 0.2485, 0.9278, 0.2505], ["O", 0.5257, 0.0288, 0.7691], ["O", 0.853, 0.9953, 0.1553], ["O", 0.6181, 0.2082, 0.7075], ["Ge", 0.3531, 0.7919, 0.9963], ["Ge", 0.7333, 0.2279, 0.4281], ["O", 0.4317, 0.5488, 0.1684], ["O", 0.6986, 0.7615, 0.5031], ["Ge", 0.6851, 0.4727, 0.4526], ["O", 0.8241, 0.7447, 0.6814], ["O", 0.102, 0.658, 0.7709], ["O", 0.0255, 0.1674, 0.1708], ["Ge", 0.3952, 0.9853, 0.5169], ["Ge", 0.6983, 0.3732, 0.2143], ["O", 0.1203, 0.0038, 0.5313], ["Ge", 0.9249, 0.5922, 0.4491], ["Ge", 0.9769, 0.2737, 0.4211], ["Ge", 0.105, 0.1149, 0.2701], ["O", 0.0828, 0.9738, 0.2952], ["O", 0.8922, 0.9269, 0.481], ["O", 0.0638, 0.4372, 0.7449], ["O", 0.1188, 0.5294, 0.9566], ["Ge", 0.8682, 0.0605, 0.0276], ["O", 0.8652, 0.2022, 0.4699], ["O", 0.2148, 0.1113, 0.7108], ["Hf", 0.4724, 0.8723, 0.7323], ["O", 0.5236, 0.9414, 0.5594], ["O", 0.0012, 0.0233, 0.9816], ["O", 0.7776, 0.7773, 0.9115], ["O", 0.6336, 0.4654, 0.3171], ["Ge", 0.7843, 0.8794, 0.1784], ["O", 0.0392, 0.5495, 0.3785], ["O", 0.0376, 0.6525, 0.1581], ["O", 0.9134, 0.7291, 0.424], ["O", 0.8546, 0.7579, 0.1533], ["Hf", 0.6712, 0.4188, 0.7185], ["O", 0.0309, 0.3132, 0.9882], ["O", 0.3883, 0.8423, 0.8642], ["Hf", 0.6703, 0.6963, 0.6484], ["O", 0.0321, 0.7896, 0.9933], ["O", 0.4733, 0.7883, 0.0702], ["O", 0.2895, 0.7022, 0.4979], ["O", 0.2977, 0.323, 0.6339], ["O", 0.6247, 0.8228, 0.757], ["O", 0.7483, 0.984, 0.6677]]}, "run_times": ["r²SCAN and HSE06 on the channel in our DFT code, 2 runs (3 to 12 atoms): 17 to 235 s each on 16 vCPUs (AMD EPYC, Intel Xeon).", "melt, quench and vibrations of the glass with PET-MAD, 6 runs (111 atoms): 2,242 to 2,909 s each on 4 vCPUs (AMD EPYC).", "r²SCAN relaxation of the glass in our DFT code, 6 runs (111 atoms): 162 to 898 s each on 16 vCPUs (AMD EPYC).", "levels of the glass in our DFT code, once with HSE06 and twice with dielectric-dependent PBE0, 6 runs (111 atoms): 508 to 974 s each on 16 vCPUs (AMD EPYC).", "melt and quench of the film with PET-MAD, 16 runs (162 atoms): 1,627 to 1,963 s each on 4 vCPUs (AMD EPYC, Intel Xeon).", "relaxation of the sheet on the film with PET-MAD and D3, 16 runs (198 atoms): 439 to 811 s each on 4 vCPUs (AMD EPYC, Intel Xeon).", "r²SCAN+rVV10 relaxation of the stack in our DFT code, 16 runs (198 atoms): 137 to 409 s each on 16 vCPUs (AMD EPYC)."]}